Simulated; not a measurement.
{"formula": "Ba2Pd(PO4)2", "space_group": "C2/m", "property": "electric field gradients and quadrupole couplings", "method": {"name": "r²SCAN", "program": "dft", "known_error": "In our tests on 74 crystals, 83 quadrupole couplings of various elements lay typically 10% from the measured ones, and within 25% four times in five, though small ones can be far off."}, "notes": ["The gradients are for atoms at rest. Vzz is the tensor's principal value of largest size. A coupling is the size of eQVzz/h, for the isotope's tabulated quadrupole moment Q (Stone, IAEA, INDC(NDS)-0833, 2021). A site's number counts its element's sites in the structure's order.", "The remaining notes are on the crystal's structure and ground state.", "In our tests on compounds of Rh, Ir, Pd, Pt or Au with oxygen or a halogen, the gap in r²SCAN was typically 30 to 50% narrower than HSE06's, which may itself be too wide."], "caution": "Some of these results are doubtful; see the notes after them.", "structure": {"cell": {"a": 12.248, "b": 5.196, "c": 6.909, "beta": 104.83}, "sites": [["Ba", "4i", 0.3283, 0, 0.2867], ["Pd", "2a", 0, 0, 0], ["P", "4i", 0.3644, 0, 0.7949], ["O", "4i", 0.2446, 0, 0.6554], ["O", "4i", 0.453, 0, 0.6777], ["O", "8j", 0.1274, 0.2598, 0.0648]], "relaxed_in": "r²SCAN", "starting_structure": "a calculated one, made by putting other elements into a structure from the Materials Project or the Crystallography Open Database and relaxing it with the learned potential PET-OMat"}, "values": {"sites": {"Ba": {"Vzz_1e21_V_per_m2": -5.33, "asymmetry": 0.87, "isotope": "137Ba", "quadrupole_coupling_size_MHz": 30.4, "highest_NQR_line_MHz": 17.0}, "Pd": {"Vzz_1e21_V_per_m2": null}, "P": {"Vzz_1e21_V_per_m2": -2.19, "asymmetry": 0.81}, "O1": {"Vzz_1e21_V_per_m2": 7.54, "asymmetry": 0.0, "Vzz_axis": "towards a neighbouring P", "isotope": "17O", "quadrupole_coupling_size_MHz": 4.67, "highest_NQR_line_MHz": 1.4}, "O2": {"Vzz_1e21_V_per_m2": 7.56, "asymmetry": 0.07, "Vzz_axis": "towards a neighbouring P", "isotope": "17O", "quadrupole_coupling_size_MHz": 4.68, "highest_NQR_line_MHz": 1.4}, "O3": {"Vzz_1e21_V_per_m2": 9.78, "asymmetry": 0.7, "Vzz_axis": "at 23° to its shortest bond (to P)", "isotope": "17O", "quadrupole_coupling_size_MHz": 6.05, "highest_NQR_line_MHz": 1.68}}}, "ground_state": {"method": "r²SCAN", "program": "dft", "energy_above_hull_meV_per_atom": 6, "magnetic_order": "none"}, "notes_on_the_results": {"notes": ["In 10²¹ V/m², Vzz comes out as −20.3 (asymmetry 0.11) at Pd. That isn't given as a value, since it's what is left of large parts that cancel, on which our codes have disagreed.", "By Löwdin's projections, O1's p orbital along the axis of Vzz holds 1.56 electrons, and the two across it 1.75 each on average; O2's p orbital along the axis of Vzz holds 1.56 electrons, and the two across it 1.76 each on average; O3's p orbital along the axis of Vzz holds 1.53 electrons, and the two across it 1.76 each on average. These counts move charge from anions to cations, so they compare only between sites with like neighbours, and to about 0.03 electron. In our tests such counts followed large changes of a gradient, but not always those of about 10%.", "Where the asymmetry is near 1, Vzz's sign and axis say little."]}, "run_times": {"this_property": ["r²SCAN single point with electric field gradients (13 atoms, 192 k-points): 26 s on 4 vCPUs (AMD EPYC).", "r²SCAN single point (13 atoms, 192 k-points): 30 s on 4 vCPUs (AMD EPYC).", "Together these used 3.7 vCPU-minutes."]}}